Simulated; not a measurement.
{"formula": "LiMnI3", "space_group": "C2/m", "property": "relaxed structure and formation energy", "method": {"name": "r²SCAN+U+rVV10 (U = 1.7 eV on Mn)", "program": "our DFT code", "known_error": "On oxides and halides with a U in our tests, it missed measured formation enthalpies by 0.03 eV per atom and volumes by 2% on average. Its competing phases and elements may have used any of our builds. Put on one zero, their energies agreed within 0.13 meV per atom in nine of ten, but about one magnetic run in fifty ended in another state."}, "notes": ["A learned potential took the relaxation's first steps, and DFT finished it. No distortion of lower symmetry was looked for, except any that an order of spins or orbitals brings, so the crystal may be unstable against one.", "The values with spin–orbit coupling rest on a further run, with no atom moved and the spins started along c. All the others leave it out. In our tests on six compounds, our DFT code and VASP differed by 0.01 eV per atom on average in the coupling's effect on the formation energy.", "The hull is built from a list of measured and predicted phases of these elements, in the same method. Most of those were relaxed by a learned potential and then loosely by DFT, which in a few left the potential's cell as it was.", "The energies of the metals with a U, and of O₂, F₂ and Cl₂, each have a shift that is fitted to measured formation enthalpies.", "A label such as I1 counts that element's sites, in the structure's order.", "The formation energy is relative to bcc Li, Mn's fitted energy and solid I₂.", "Its gap is called direct or indirect in the zone of the magnetic cell, which is twice as large as the crystal's primitive cell and folds its bands.", "In our tests on five chlorides and bromides, the gap in r²SCAN with a U was up to 1.5 eV too narrow.", "With spin–orbit coupling a gap in r²SCAN+U+rVV10 is usually too narrow, so it needn't be nearer the real one than the gap without.", "r²SCAN+U+rVV10 can choose the wrong magnetic order, or give one to a crystal that really has none."], "caution": "Some of these results are doubtful; see the notes after them.", "values": {"formation_energy_eV_per_atom": -0.998, "energy_above_hull_meV_per_atom": 57, "band_gap_eV": 3.53, "gap_is_direct": false, "least_direct_gap_eV": 3.57, "density_g_per_cm3": 4.13, "volume_Å3_per_atom": 35.59, "magnetic_order": "antiferromagnetic", "kind_of_order_is_decided_in_this_method": true, "net_moment_μB_per_formula_unit": 0.0, "formation_energy_with_spin_orbit_eV_per_atom": -0.982, "band_gap_with_spin_orbit_eV": 3.34, "dimensions_of_bonding": 2, "is_polar": false, "nearest_neighbours_Å": {"Mn–I": 2.7, "Li–I": 2.84}, "neighbours": {"Li": "5 I (2 at 2.84, 1 at 2.86 and 2 at 3.04 Å) [LiI₅ square pyramid]", "Mn": "4 I (1 at 2.70, 2 at 2.71 and 1 at 2.74 Å) [MnI₄ tetrahedron, angles 103 to 112°]", "I1": "2 Mn at 2.71 Å (103° apart)", "I2": "1 Mn at 2.74 Å and 3 Li (1 at 2.86 and 2 at 3.04 Å)", "I3": "1 Mn at 2.70 Å and 2 Li at 2.84 Å"}, "lowest_mixture_of_other_formulas": [{"formula": "MnI2", "space_group": "P-3m1", "share_of_atoms": 0.6, "formation_energy_eV_per_atom": -0.848, "structure_is_from": "the Materials Project"}, {"formula": "LiI", "space_group": "Fm-3m", "share_of_atoms": 0.4, "formation_energy_eV_per_atom": -1.365, "structure_is_from": "the Materials Project"}], "energy_above_that_mixture_meV_per_atom": 57}, "structure": {"cell": {"a": 14.365, "b": 4.244, "c": 11.708, "beta": 94.16}, "sites": [["Li", "4i", 0.1546, 0, 0.3985], ["Mn", "4i", 0.4267, 0, 0.2064], ["I", "4i", 0.1345, 0, 0.9226], ["I", "4i", 0.354, 0, 0.4166], ["I", "4i", 0.3853, 0, 0.7594]], "relaxed_in": "r²SCAN+U+rVV10 (U = 1.7 eV on Mn)", "before_relaxation": {"source": "a calculated one from the Alexandria database", "space_group": "C2/m", "cell": {"a": 14.919, "b": 4.291, "c": 12.453, "beta": 94.11}, "sites": [["Li", "4i", 0.1546, 0, 0.4036], ["Mn", "4i", 0.4247, 0, 0.226], ["I", "4i", 0.1323, 0, 0.8943], ["I", "4i", 0.3478, 0, 0.4183], ["I", "4i", 0.3954, 0, 0.7419]]}}, "notes_on_the_results": {"notes": ["Through its 5 I, Li shares edges with 4 Li, and corners with 5 Mn. Through its 4 I, Mn shares corners with 5 Li and 2 Mn (Mn–I–Mn 103°).", "The strongest bonds, judged by their lengths, form layers, and the shortest contact between those is I–I at 4.23 Å.", "Learned potentials relaxed some other structures of this formula and put them higher, and DFT didn't calculate them, so one may still be lower.", "Occupations of the d shells' natural orbitals, out of 1 for each spin, with U = 1.7 eV on Mn: Mn, majority 1.00 × 4, 0.99 and minority 0.08 × 2, 0.07, 0.03 × 2.", "Its band edges weren't searched for again with spin–orbit coupling, so its gap with that may be too wide."]}, "run_times": {"relaxation_and_ground_state": ["The learned potential PET-OMat, first guess at the structure, which DFT may not use (10 atoms): 9 s on 4 vCPUs (AMD EPYC).", "Our DFT code, r²SCAN+U+rVV10 single point (10 atoms, 24 k-points, spin-polarised): 12 s on 4 vCPUs (Intel Xeon 6975P-C).", "Our DFT code, r²SCAN+U+rVV10 relaxation (10 atoms, 24 k-points, spin-polarised, 7 steps): 35 s on 4 vCPUs (Intel Xeon 6975P-C).", "Our DFT code, r²SCAN+U+rVV10 relaxation, 4 runs (spin-polarised): from 9 s (10 atoms, 108 k-points, 2 steps) to 46 s (20 atoms, 72 k-points, 2 steps) on 16 vCPUs (AMD EPYC), summing to 98 s.", "Our DFT code, r²SCAN+U+rVV10 single point, 4 runs (10 atoms, spin-polarised, light settings): from 16 s to 21 s (both of those: 36 k-points) on 4 vCPUs (Intel Xeon), summing to 75 s.", "Our DFT code, r²SCAN+U+rVV10 single point, 10 runs (20 atoms, spin-polarised, light settings): from 6 s (18 k-points) to 17 s (20 k-points) on 16 vCPUs, summing to 1.7 min.", "Our DFT code, r²SCAN+U+rVV10 single point with band energies, 2 runs (20 atoms, 72 k-points, spin-polarised): 39 s (bands at 54 k-points) and 77 s (bands at 64 k-points) on 16 vCPUs.", "Our DFT code, r²SCAN+U+rVV10 single point with band energies (20 atoms, 12 k-points, bands at 12 k-points, spin-polarised): 4 s on one H100 GPU.", "Our DFT code, r²SCAN+U+rVV10+SOC single point with band energies (20 atoms, 12 k-points, bands at 12 k-points): 5.2 min on 16 vCPUs (AMD EPYC).", "Together these used 3.0 vCPU-hours and 4 s of an H100."]}}